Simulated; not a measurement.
{"formula": "C14H16O4", "space_group": "P-1", "property": "orbital make-up of the electronic states", "method": {"name": "r²SCAN+rVV10, with Löwdin's projections of the states", "program": "our DFT code", "known_error": "In our tests on 61 crystals, our DFT code and VASP agreed within 0.05 eV on a centre and 1 point on a share nine times in ten, but another choice of orbitals often changes a share by 10 to 60% of itself, and typically moves a centre by 0.1 eV, or by 0.3 for an early metal's d and 0.7 for a metal's p."}, "notes": ["Our DFT code projects the states on free atoms' orbitals, made orthogonal by Löwdin's method, and our own script averages over energy, so counts and shares are approximate.", "A shell's centre is the mean energy of the middle 80% of its filled states, over all its element's atoms, and its marks are the means around their 10% and 90% points. Its count includes its share of the bonds, so a formally empty shell has one too.", "What a shell has below the lowest energy that is counted, as in the 2s bands of N, O and F, is left out, so its count can be short.", "Energies are from the valence-band top, and states are counted down to −12 eV. A shell may have gaps between its marks, so its centre is a mean and needn't be a level. Weight in a distant band can pull a mark far out, and the centre too.", "The shares of the highest filled and the lowest empty state are means over any states that are degenerate with them. Those within 0.3 eV can differ, since a flatter band nearby can outweigh that state.", "The rest of the states lies in shells that aren't named, such as most elements' outer s, or in no orbital, as between the atoms.", "The remaining notes are on the crystal's structure and ground state.", "In a crystal of molecules, the gap in r²SCAN+rVV10 was typically 35 to 45% narrower than by G₀W₀ in our tests."], "values": {"filled_shells": {"C 2p": {"electrons_per_atom": 2.7, "centre_eV": -5.57, "lower_mark_eV": -9.5, "upper_mark_eV": -1.8}, "H 1s": {"electrons_per_atom": 0.6, "centre_eV": -5.77, "lower_mark_eV": -9.6, "upper_mark_eV": -3.6}, "O 2p": {"electrons_per_atom": 4.4, "centre_eV": -4.89, "lower_mark_eV": -9.1, "upper_mark_eV": -1.3}}, "shares_within_0.3_eV_of_the_valence_band_top_percent": {"C 2p": 78, "O 2p": 19, "H 1s": 1, "the rest": 2}, "shares_within_0.3_eV_of_the_conduction_band_bottom_percent": {"C 2p": 68, "O 2p": 26, "H 1s": 3, "the rest": 3}, "shares_of_the_highest_filled_state_percent": {"C 2p": 80, "O 2p": 17, "H 1s": 1, "the rest": 1}, "shares_of_the_lowest_empty_state_percent": {"C 2p": 67, "O 2p": 25, "H 1s": 4, "the rest": 4}}, "structure": {"cell": {"a": 7.061, "b": 7.889, "c": 11.072, "alpha": 77.27, "beta": 76.02, "gamma": 83.93}, "sites": [["C", "2i", 0.0501, 0.3106, 0.4229], ["C", "2i", 0.2172, 0.8772, 0.8157], ["C", "2i", 0.2291, 0.8297, 0.9523], ["C", "2i", 0.2301, 0.3831, 0.8131], ["C", "2i", 0.2486, 0.9557, 0.0254], ["C", "2i", 0.2544, 0.1392, 0.9785], ["C", "2i", 0.2657, 0.2544, 0.3845], ["C", "2i", 0.2642, 0.8935, 0.1542], ["C", "2i", 0.2773, 0.2517, 0.0534], ["C", "2i", 0.2839, 0.0064, 0.2313], ["C", "2i", 0.2911, 0.1846, 0.1783], ["C", "2i", 0.3007, 0.0634, 0.4331], ["C", "2i", 0.3059, 0.9477, 0.3603], ["C", "2i", 0.3921, 0.3623, 0.4283], ["H", "2i", 0.038, 0.7634, 0.6135], ["H", "2i", 0.0017, 0.2856, 0.5263], ["H", "2i", 0.0287, 0.4495, 0.3851], ["H", "2i", 0.0896, 0.9642, 0.8035], ["H", "2i", 0.1093, 0.4474, 0.8718], ["H", "2i", 0.2084, 0.7572, 0.7846], ["H", "2i", 0.2084, 0.4027, 0.717], ["H", "2i", 0.2458, 0.6665, 0.135], ["H", "2i", 0.2822, 0.3906, 0.0188], ["H", "2i", 0.3173, 0.0243, 0.5304], ["H", "2i", 0.328, 0.8094, 0.3954], ["H", "2i", 0.3448, 0.946, 0.7575], ["H", "2i", 0.3554, 0.3405, 0.5319], ["H", "2i", 0.3685, 0.4344, 0.8119], ["H", "2i", 0.3672, 0.5002, 0.3892], ["H", "2i", 0.4533, 0.6755, 0.6025], ["O", "2i", 0.223, 0.6712, 0.0036], ["O", "2i", 0.2334, 0.1989, 0.8587], ["O", "2i", 0.26, 0.7243, 0.206], ["O", "2i", 0.3219, 0.2985, 0.2451]], "relaxed_in": "r²SCAN+rVV10", "starting_structure": "a measured one from the Crystallography Open Database"}, "ground_state": {"method": "r²SCAN+rVV10", "program": "our DFT code", "energy_above_hull_meV_per_atom": 187, "magnetic_order": "none"}, "notes_on_the_results": {"notes": ["The remaining notes are on the crystal's structure and ground state.", "Its volume ends 8% smaller than in the measured structure from which it began. The calculation leaves out thermal and zero-point expansion."]}, "run_times": {"this_property": ["Our DFT code, r²SCAN+rVV10 single point with density of states (68 atoms, 48 k-points, 384-point k-mesh for the density of states): 3.8 min on 16 vCPUs (Intel Xeon)."]}}